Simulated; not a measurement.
{"formula": "SrFeOSe", "space_group": "Pnma", "property": "magnetic ordering temperature, exchange couplings and magnons", "method": {"name": "r²SCAN fit to collinear orders' energies, with a classical Monte Carlo", "program": "The DFT code and UppASD 6.0.2", "known_error": "On insulators in our tests, it came within a quarter of the measured ordering temperature for 8 of 17, and was mostly too high."}, "notes": ["The couplings are from the energies of collinear orders, with the relaxed crystal held. 15 runs were made, in cells of up to 32 atoms. The k-meshes have 18 to 30 points.", "The magnons are from linear spin-wave theory without anisotropy.", "The Curie–Weiss temperature is much rougher than an ordering temperature, and can have the wrong sign where couplings compete.", "A coupling's neighbours are the number of such pairs that an atom of its first site has, on average.", "With the same couplings, quantum spins S would have mean-field and Curie–Weiss temperatures (S + 1)/S times as large as these classical ones.", "For Cr, Mn, Fe and Ni, r²SCAN's couplings are about 1.2 to 2.2 times too strong (judging by Alaei et al., arXiv:2504.15764). Classical spins order too low, which partly hides that in the temperature.", "The remaining notes are on the crystal's structure and ground state.", "r²SCAN can choose the wrong magnetic order, or give one to a crystal that really has none.", "r²SCAN puts the magnetic metals Cr, Fe and Co too low in energy beside many of their compounds, so this crystal's energy above the hull may be too high."], "caution": "Some of these results are doubtful; see the notes after them.", "structure": {"cell": {"a": 6.147, "b": 4.152, "c": 13.07}, "sites": [["Sr", "4c", 0.2445, 0.25, 0.0878], ["Fe", "4c", 0.1358, 0.25, 0.7974], ["O", "4c", 0.3293, 0.25, 0.6849], ["Se", "4c", 0.2438, 0.25, 0.401]], "relaxed_in": "r²SCAN", "starting_structure": "a calculated one from the Open Quantum Materials Database"}, "values": {"neel_temperature_K": 235, "mean_field_temperature_K": 577, "curie_weiss_temperature_K": -454, "model_keeps_the_order": true, "magnon_bandwidth_meV": 83, "fastest_magnon_speed_km_per_s": 31, "slowest_magnon_speed_km_per_s": 8.8, "mean_spins_with_what_they_induce_μB": {"Fe": 4.0}, "chief_couplings": [{"pair": "Fe–Fe", "distance_Å": 3.31, "neighbours": 2, "spins": "opposed", "J_meV": -65.1}, {"pair": "Fe–Fe", "distance_Å": 4.15, "neighbours": 2, "spins": "parallel", "J_meV": 8.3}, {"pair": "Fe–Fe", "distance_Å": 5.31, "neighbours": 4, "spins": "opposed", "J_meV": -0.17}, {"pair": "Fe–Fe", "distance_Å": 5.93, "neighbours": 2, "spins": "opposed", "J_meV": -0.6}, {"pair": "Fe–Fe", "distance_Å": 6.15, "neighbours": 2, "spins": "parallel", "J_meV": -0.36}, {"pair": "Fe–Fe", "distance_Å": 7.24, "neighbours": 2, "spins": "opposed", "J_meV": -0.6}]}, "ground_state": {"method": "r²SCAN", "program": "dft", "energy_above_hull_meV_per_atom": 77, "magnetic_order": "antiferromagnetic"}, "notes_on_the_results": {"notes": ["They are fitted to E = −Σ J e·e over pairs of unit vectors, so a positive J favours parallel spins. There are 7 couplings, out to 7.2 Å, which take in those of longer bonds. Of the couplings, 1 is too small to tell from none, and taken as none. The fit misses the energies by 0.13 meV per spin, where those energies span 150 meV per spin.", "All of one atom's couplings add up to: Fe +149 meV. In such a sum each counts as positive where it favours this order. In the model, parallel spins lie 133 meV per spin above this order, with the structure held.", "In the model this order is stable against every small turn, so no spiral, canting or other order lies lower.", "In one direction its order has next to no stiffness, since its layers or chains are hardly coupled or since couplings cancel, and a lone layer or chain of such spins never quite orders. So the Monte Carlo's figure is only an estimate: the temperature at which the order spreads across the finite sample that was simulated, or across one of its layers. Whether and where the real crystal orders would depend on its anisotropy and on quantum fluctuations, which are left out.", "The remaining notes are on the crystal's structure and ground state.", "Without a U, the gap in r²SCAN of a compound with moments on an open d shell can be several times too narrow."]}, "run_times": {"this_property": ["r²SCAN single point, 4 runs (16 atoms, 30 k-points, spin-polarised): 15 to 28 s each on 4 vCPUs, summing to 81 s.", "r²SCAN single point, 11 runs (32 atoms, spin-polarised): from 9 s to 23 s (both of those: 18 k-points) on 16 vCPUs, summing to 2.9 min.", "UppASD, classical Heisenberg Monte Carlo temperature scan with the model's ground state and spin waves (4 spins and 28 couplings per cell, supercells of some thousands of spins): 41 s on 16 vCPUs (AMD EPYC).", "Together these used 63 vCPU-minutes."]}}